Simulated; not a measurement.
{"formula": "Ba2CaAl2As4", "space_group": "C2/m", "property": "lattice thermal conductivity", "of": {"temperature_K": 300}, "method": {"name": "the phonons' Boltzmann equation with three-phonon, four-phonon and isotope scattering, and wave-like tunnelling between branches, on forces from r²SCAN+rVV10", "program": "The DFT code, phono3py 4.13 and FourPhonon 1.3, with our own scripts for the force constants", "known_error": "In our test of r²SCAN near 300 K on 44 crystals that are bonded in three dimensions, it lay typically 13% above single crystals' measured values and 50% above polycrystals', and one in ten was off by a factor of 2."}, "notes": ["Ba and Ca are ordered here on sites with like surroundings, over which a real sample may mix them at random. The conductivity is the ordered model's. Scattering by disorder is left out, so the disordered alloy's may be several times lower, above all where it mixes unlike masses.", "The conductivity is a mean over directions, for the perfect lattice as it is at 0 K, whether or not that survives to this temperature.", "The force constants were fitted to the forces in 158 randomly displaced supercells, with Born charges found by perturbation theory with r²SCAN.", "The strongest bonds set the cubic forces' share, which says little of a loosely held atom.", "The carriers' medians are weighted by the heat that each mode carries, and that of the free path needn't be the product of the other two. These medians follow whichever modes still carry the heat, so more scattering can raise them.", "The carriers' speed along a direction is only its part that way, and the figures that name no direction are of the mean.", "Branches are counted from the lowest at each wavevector.", "The phonons' mesh has 1,350 wavevectors, and a listed mode's share of the heat is that of all its equivalent wavevectors together. The modes nearest Γ also stand for the longer waves that the mesh misses, so their shares, and those of the lowest frequencies, depend on the mesh.", "Tunnelling between branches is in the conductivity, and is left out of the shares of the heat and of the medians.", "An element's sites are numbered in the order in which the structure lists them.", "Wavevectors q are in the reciprocal axes of the conventional cell."], "caution": "The crystal's structure or ground state is in some doubt; see the notes after the results.", "values": {"conductivity_W_per_m_K": 2.8, "conductivity_by_axis_W_per_m_K": {"a": 2.0, "b": 4.3, "c": 2.0}, "principal_conductivities_W_per_m_K": [1.9, 2.3, 4.3], "isotopically_pure_conductivity_W_per_m_K": 2.9, "conductivity_in_100_nm_grains_W_per_m_K": 2.0, "conductivity_by_axis_within_one_100_nm_grain_W_per_m_K": {"a": 1.4, "b": 3.2, "c": 1.3}, "frequency_below_which_heat_is_carried_in_100_nm_grains_cm-1": {"50%": 61, "90%": 141}, "percent_of_heat_by_the_lowest_three_branches_in_100_nm_grains": 52, "lattice_thermal_diffusivity_mm2_per_s": 2.0, "isochoric_heat_capacity_MJ_per_m3_K": 1.46, "heat_carriers": {"median_free_path_nm": 24, "median_speed_km_per_s": 2.1, "median_lifetime_ps": 11, "percent_of_heat_capacity_that_carries_half_the_heat": 1.4}, "heat_carriers_along_the_best_direction": {"median_speed_km_per_s": 1.5, "median_lifetime_ps": 8.8, "percent_of_heat_capacity_that_carries_half_the_heat": 2.2}, "heat_carriers_along_the_worst_direction": {"median_speed_km_per_s": 1.5, "median_lifetime_ps": 15, "percent_of_heat_capacity_that_carries_half_the_heat": 0.46}, "frequency_below_which_heat_is_carried_cm-1": {"50%": 47, "90%": 127}, "percent_of_heat_by_frequency_cm-1": {"0 to 20": 12, "20 to 40": 30, "40 to 60": 21, "60 to 80": 10, "80 to 100": 9, "100 to 120": 6, "120 to 140": 4, "140 to 160": 2, "160 to 180": 0, "180 to 200": 0, "over 200": 5}, "percent_of_heat_by_branch": {"1": 16, "2": 25, "3": 24, "4": 5, "5": 3, "6": 2, "7 to 27": 24}, "modes_that_carry_the_most_heat": [{"branch": 3, "at": "q = (0, 1/15, 0)", "equivalent_wavevectors": 2, "frequency_cm-1": 25, "speed_km_per_s": 4.6, "lifetime_ps": 110, "percent_of_heat": 4.6}, {"branch": 3, "at": "q = (0, 0, 1/9)", "equivalent_wavevectors": 2, "frequency_cm-1": 23, "speed_km_per_s": 4.5, "lifetime_ps": 76, "percent_of_heat": 2.6}, {"branch": 2, "at": "q = (1/5, 0, −1/9)", "equivalent_wavevectors": 2, "frequency_cm-1": 14, "speed_km_per_s": 2.6, "lifetime_ps": 170, "percent_of_heat": 1.9}, {"branch": 3, "at": "q = (1/5, 1/15, 0)", "equivalent_wavevectors": 4, "frequency_cm-1": 31, "speed_km_per_s": 4.2, "lifetime_ps": 32, "percent_of_heat": 1.7}, {"branch": 3, "at": "q = (1/5, 0, 0)", "equivalent_wavevectors": 2, "frequency_cm-1": 19, "speed_km_per_s": 4.2, "lifetime_ps": 62, "percent_of_heat": 1.6}, {"branch": 2, "at": "q = (0, 1/15, 1/9)", "equivalent_wavevectors": 4, "frequency_cm-1": 20, "speed_km_per_s": 2.6, "lifetime_ps": 70, "percent_of_heat": 1.5}, {"branch": 2, "at": "q = (1/5, 1/15, 0)", "equivalent_wavevectors": 4, "frequency_cm-1": 19, "speed_km_per_s": 2.6, "lifetime_ps": 70, "percent_of_heat": 1.4}, {"branch": 3, "at": "q = (1/5, 1/15, −1/9)", "equivalent_wavevectors": 4, "frequency_cm-1": 32, "speed_km_per_s": 4.1, "lifetime_ps": 24, "percent_of_heat": 1.2}], "heat_capacity_weighted_anharmonic_linewidth_percent_of_frequency": 1.4, "cubic_forces_at_classical_thermal_displacements_percent_of_harmonic": 19, "four_phonon_percent_of_heat_carrying_phonons_scattering": 6, "tunnelling_percent_of_conductivity": 3}, "structure": {"cell": {"a": 15.914, "b": 4.129, "c": 7.767, "beta": 109.65}, "sites": [["Ba", "4i", 0.1235, 0, 0.5445], ["Ca", "2a", 0, 0, 0], ["Al", "4i", 0.3296, 0, 0.0231], ["As", "4i", 0.2106, 0, 0.181], ["As", "4i", 0.475, 0, 0.2502]], "relaxed_in": "r²SCAN+rVV10", "starting_structure": "a calculated one from the Alexandria database"}, "ground_state": {"method": "r²SCAN+rVV10", "program": "dft", "energy_above_hull_meV_per_atom": 5, "magnetic_order": "none"}, "notes_on_the_results": {"notes": ["The direction of the lowest principal value lies 31° from c.", "The conductivity would be 7% higher without four-phonon scattering, and 2% lower in the relaxation-time approximation.", "Our own correction for the longest sound waves, which phono3py's mesh samples poorly, gives 11% of the conductivity.", "The grains' walls are taken to scatter every phonon. The conductivity in grains includes 0.09 W/(m K) of tunnelling, which was calculated again with the walls' scattering added to the modes' widths. The values by axis within one grain include tunnelling.", "Tunnelling isn't calculated again for the mean values without four-phonon scattering and with one isotope of each element, but is held at 0.09 W/(m K).", "By the fitted force constants, the lowest optical mode at Γ is 56 cm⁻¹, moving the atoms mostly along b, with 98% of its kinetic energy on Ba; and the lowest mode of the waves that double the cell, at q = (0, 0, 1/2), is 36 cm⁻¹, moving the atoms mostly along b, with 46% of its kinetic energy on Ba and 40% on As (23% on As1 and 17% on As2). Under 40 cm⁻¹ the fit can be off by tens of cm⁻¹, and can hide a weak instability. A mode can be low because its atoms are heavy, so these shares needn't show which atom is held most loosely.", "A separate calculation of its harmonic spectrum, by frozen waves, found no imaginary mode at its own wavevectors.", "The remaining notes are on the crystal's structure and ground state.", "At its size, the gap in r²SCAN+rVV10 is typically 20 to 40% too narrow, by our tests, and can be under half the real one."]}, "run_times": {"this_property": ["Drawing of randomly displaced supercells: 1 s on 4 vCPUs (AMD EPYC).", "r²SCAN+rVV10 single point, 126 runs: from 8 s (36 atoms, 2×2×2 k-mesh) to 22 s (45 atoms, 12 k-points) on 16 vCPUs, summing to 25 min.", "r²SCAN+rVV10 single point, 36 runs (27 atoms): from 17 s to 23 s (both of those: 2×2×2 k-mesh) on 4 vCPUs (AMD EPYC), summing to 12 min.", "r²SCAN DFPT permittivity and Born charges with their ground state (9 atoms, 160 k-points, further k-points of its own for the field's response): 68 s on 16 vCPUs (AMD EPYC).", "phono3py and FourPhonon, phonon Boltzmann transport with three-phonon scattering and randomly sampled four-phonon processes, after a fit of force constants to given forces (9 atoms, 1,350 three-phonon q-points): 7.4 min on 16 vCPUs (AMD EPYC).", "Together these used 9.8 vCPU-hours."]}}